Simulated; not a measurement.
{"formula": "ZnTa2O6", "space_group": "Pbcn", "property": "point defect", "of": {"defect": "Li on Zn's site"}, "method": {"name": "r²SCAN supercell at one k-point, searched from several starting structures in PBEsol, corrected for its size, and set against HSE06's band edges", "program": "VASP 6.6.1, with our DFT code for the band edges and the permittivity, and pydefect 0.10.1 for the correction", "known_error": "Twenty-four acceptors' levels were 0.26 eV from measured ones on average, and mostly too deep; formation energies were 0.5 eV off for Schottky and Frenkel pairs, nearly all in halides, and a like calculation of neutral oxygen vacancies was 0.8 eV off."}, "notes": ["Charges from +1 to −1 were calculated, in a supercell of 144 atoms whose images lie 10.1 Å apart. There, at one mean-value k-point, away from Γ, VASP relaxed nine defect structures with PBEsol, and then, with r²SCAN, the best at each charge that the defect held. A relaxation stops, often at its first step in the second functional, once it is predicted to gain under 4 meV more in the first or 8 meV in the second, and that gain is counted. One that runs out of steps may have up to 50 meV left. The size correction (after Kumagai and Oba) uses a static permittivity of 27 to 52 by axis.", "This Li has no valence electron left to give once the defect's charge is −1, so at +1 the further holes are on the host's atoms. Only the nearest neighbours are listed, so longer bonds may be left out. In such a compound of Ta, HSE06's gap may be too wide as well as too narrow, and the levels' depths err with it. The edges' error also passes into the formation energies of charged states, and of those with a shallow or localised carrier.", "The remaining notes are on the crystal's structure and ground state.", "In a wide-gap oxide of Ti, V, Nb, Ta, Mo or W, the gap in r²SCAN is typically 0 to 15% below the measured edge of absorption, by our tests."], "caution": "Some of these results are doubtful; see the notes after them.", "values": {"host_band_gap_eV": 4.65, "stable_charges": [-1], "further_charges_may_be_stable": true, "transition_levels": [], "formation_energy_with_fermi_level_at_valence_band_top_eV": {"-1": 2.64}, "formation_energy_with_fermi_level_in_mid_gap_eV": 0.32, "growth_for_these_energies": {"favours_the_defect": "most", "chemical_potentials_from_elements_at_0_K_eV": {"Li": -3.31, "Zn": -2.29}, "in_equilibrium_with": ["O₂ gas at 1000 K and 1 bar", "solid LiTaO₃ from the Materials Project", "solid LiTa₃O₈ from the Materials Project"]}}, "structure": {"cell": {"a": 4.707, "b": 17.119, "c": 5.059}, "sites": [["Zn", "4c", 0, 0.1022, 0.25], ["Ta", "4c", 0, 0.444, 0.25], ["Ta", "4c", 0, 0.7802, 0.25], ["O", "8d", 0.2187, 0.4646, 0.5719], ["O", "8d", 0.2299, 0.1286, 0.5987], ["O", "8d", 0.239, 0.2106, 0.0738]], "relaxed_in": "r²SCAN", "starting_structure": "a measured one from the Crystallography Open Database"}, "ground_state": {"method": "r²SCAN", "program": "our DFT code", "energy_above_hull_meV_per_atom": 0, "magnetic_order": "none"}, "notes_on_the_results": {"notes": ["Aligned by the mean electrostatic potential, HSE06's valence-band top lies 0.80 eV below r²SCAN's, and its conduction-band bottom 0.35 eV above r²SCAN's, whose gap is 3.50 eV with the supercell's settings. These values leave out spin–orbit coupling, which narrows the ground state's gap by 0.09 eV. Unless it is said below, a deep level stays put while those edges move, so its depth changes by that edge's shift.", "At a charge of −1, it has 6 O at 1.97 to 2.39 Å, where Zn had 6 O at 1.97 to 2.35 Å. At a charge of +1, it has 6 O at 1.97 to 2.33 Å, where Zn had 6 O at 1.97 to 2.35 Å, and 2 O atoms have moved 0.6 to 0.7 Å off their sites, and two O have formed a bond of 1.52 Å.", "The following capture's numbers are only for information, and aren't settled, since the energy of one of its two charges isn't. At a charge of 0 the defect can capture an electron from the conduction-band bottom, which frees 3.89 eV. The atoms then move, by 3.3 amu^½ Å in mass-weighted distance, and give 1.41 eV to phonons, so the emission peaks at 2.48 eV. Of that relaxation, 0.26 eV is the correction for the cell's size, mostly for the ions' polarisation beyond it. The motion and its forces are only those within the cell. By the forces that set off that motion, the phonons' mean energy is 59 meV, and so the Huang–Rhys factor is 24. That makes the band 0.68 eV wide at half its height in the cold, and 0.75 eV at 300 K. The two states' parabolas cross 1.1 eV up, which is the classical barrier to capture without light. Any error in HSE06's gap passes into these energies. This capture is at the level (0/−1), 0.76 eV above the valence-band top and 3.89 eV below the conduction-band bottom. That isn't among the levels above, since the state at a charge of 0 misses being stable by 0.08 eV where it comes nearest. In that state the hole traps itself. 72% of its orbital is on one O, with 8% on another O nearby. The first O's 2 bonds to Ta, of 1.93 to 2.03 Å, lengthen by 0.18 Å, and its bond to Li, of 1.97 Å, lengthens by 0.06 Å.", "At a charge of +1, but for the move of the valence-band top to HSE06's, holes are bound hardly more deeply than in the perfect crystal, if at all, and may lie on the host. So that charge isn't counted. Whether a charge more positive than −1 is stable isn't known, since that turns on an energy that this method can't give.", "These numbers aren't settled, and are only for information. With the Fermi level at the valence-band top, the formation energy came out at 0.96 eV at a charge of +1 and 1.88 eV at 0. Counted from the valence-band top, the runs put the level (+1/−1) at 0.84 eV.", "O₂ is taken as no richer than at 1000 K and 1 bar, and all else is at 0 K. With the Fermi level less than 2.01 eV below the conduction-band bottom its energy is below zero, so it would form until it had pushed the Fermi level back."]}, "run_times": {"this_property": ["Our DFT code, r²SCAN single point (36 atoms, 24 k-points): 17 s on 4 vCPUs (AMD EPYC).", "Our DFT code, HSE06 single point with band energies (36 atoms, 18 k-points, bands at 5 k-points): 3.6 min on 16 vCPUs (AMD EPYC).", "Our DFT code, r²SCAN single point with band energies (36 atoms, 50 k-points, bands at 4 k-points): 11 s on 16 vCPUs (AMD EPYC).", "Our DFT code, r²SCAN DFPT Γ-point phonons, permittivity and Born charges with their ground state (36 atoms, 24 k-points, further k-points of its own for the field's response): 2.3 min on 16 vCPUs (AMD EPYC).", "pydefect, finite-size charge corrections, 16 runs: 2 to 8 s each on 4 vCPUs (AMD EPYC), summing to 61 s.", "Its runs, timed or not, include those on the perfect crystal, and any on an element, but not those behind its hull of competing phases."]}}